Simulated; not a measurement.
{"formula": "ZnVSF5", "space_group": "P-1", "property": "relaxed structure and formation energy", "method": {"name": "r²SCAN", "program": "dft", "known_error": "On oxides and halides in our tests, it missed measured formation enthalpies by 0.07 eV per atom and volumes by 1% on average. Its competing phases and elements may have used any of our builds. Put on one zero, their energies agreed within 0.13 meV per atom in nine of ten, but about one magnetic run in fifty ended in another state."}, "notes": ["The hull is built from a list of measured and predicted phases of these elements, in the same method. Most of those were relaxed by a learned potential and then loosely by DFT, which in a few left the potential's cell as it was.", "In our tests the cohesive energies of 22 transition metals missed by 0.4 eV per atom on average, and a compound carries its elements' errors in proportion.", "A label such as V1 counts that element's sites, in the structure's order.", "Without a U, r²SCAN can turn an insulating oxide or halide with moments into a metal.", "r²SCAN can give a metal moments that are too large, or that the real one lacks, and can choose the wrong order."], "caution": "Some of these results are doubtful; see the notes after them.", "values": {"formation_energy_eV_per_atom": -2.503, "energy_above_hull_meV_per_atom": 110, "cohesive_energy_eV_per_atom": 4.19, "band_gap_eV": 0.0, "states_at_fermi_level_per_eV_per_atom": 0.15, "unenhanced_sommerfeld_coefficient_mJ_per_K2_per_mol_of_atoms": 0.35, "density_g_per_cm3": 2.57, "volume_Å3_per_atom": 19.63, "magnetic_order": "antiferromagnetic", "kind_of_order_is_decided_in_this_method": false, "net_moment_μB_per_formula_unit": 0.0, "dimensions_of_bonding": 3, "is_polar": false, "nearest_neighbours_Å": {"V–F": 1.87, "S–S": 1.99, "Zn–F": 2.0}, "neighbours": {"Zn": "4 F (1 at 2.00, 2 at 2.01 and 1 at 2.02 Å) and 1 S at 2.28 Å [ZnF₄S square pyramid]", "V1 and V2": "6 F at 1.87 to 1.93 Å [VF₆ octahedron]", "S": "1 S at 1.99 Å and 1 Zn at 2.28 Å (S–S–Zn 99°)", "F1, F2, F3 and F5": "1 V at 1.87 Å and 1 Zn at 2.00 to 2.02 Å (V–F–Zn 134 to 153°)", "F4": "2 V at 1.92 and 1.93 Å (139° apart)"}, "shortest_distances_of_other_pairs_Å": {"Zn–V": 3.57, "V–V": 3.61, "Zn–Zn": 3.95}, "lowest_mixture_of_other_formulas": [{"formula": "VF3", "space_group": "C2/c", "share_of_atoms": 0.5, "formation_energy_eV_per_atom": -3.283, "structure_is_from": "the Materials Project"}, {"formula": "ZnF2", "space_group": "P4_2/mnm", "share_of_atoms": 0.375, "formation_energy_eV_per_atom": -2.591, "structure_is_from": "the Materials Project"}, {"formula": "S", "share_of_atoms": 0.125}], "energy_above_that_mixture_meV_per_atom": 110}, "structure": {"cell": {"a": 6.185, "b": 6.205, "c": 8.922, "alpha": 91.56, "beta": 103.08, "gamma": 108.74}, "sites": [["Zn", "2i", 0.1005, 0.5239, 0.2282], ["V", "1a", 0, 0, 0], ["V", "1e", 0.5, 0.5, 0], ["S", "2i", 0.1544, 0.6029, 0.4878], ["F", "2i", -0.0356, 0.8126, 0.8228], ["F", "2i", 0.243, 0.5607, 0.8774], ["F", "2i", 0.1292, 0.8132, 0.1248], ["F", "2i", 0.3099, 0.182, -0.015], ["F", "2i", 0.4099, 0.5599, 0.179]], "relaxed_in": "r²SCAN", "before_relaxation": {"source": "a calculated one from the Alexandria database", "space_group": "P-1", "cell": {"a": 5.777, "b": 7.253, "c": 8.588, "alpha": 91.93, "beta": 104.81, "gamma": 109.92}, "sites": [["Zn", "2i", 0.165, 0.6345, 0.2533], ["V", "1a", 0, 0, 0], ["V", "1e", 0.5, 0.5, 0], ["S", "2i", 0.1552, 0.6228, 0.5168], ["F", "2i", 0.0234, 0.8619, 0.8318], ["F", "2i", 0.1732, 0.5254, 0.8935], ["F", "2i", 0.1989, 0.8809, 0.1542], ["F", "2i", 0.3187, 0.2108, 0.0032], ["F", "2i", 0.4449, 0.5683, 0.2086]]}}, "notes_on_the_results": {"notes": ["DFT reaches this structure both by itself and after a learned potential has taken the relaxation's first steps. No distortion of lower symmetry was looked for, except any that an order of spins or orbitals brings, so the crystal may be unstable against one.", "The states at the Fermi level are averaged over about 0.1 eV. Its bands overlap so little that this average may be what gives it most of them, so they and the Sommerfeld coefficient are only rough.", "The crystal's relaxation moved far from the starting structure.", "Through its 1 S and 4 F, Zn shares corners with 4 V. Through its 6 F, each V shares corners with 4 Zn and 2 V (V–F–V 139°).", "The formation energy is relative to hcp Zn, bcc V, orthorhombic S₈ and F₂ molecules.", "The magnetic order is undecided, since the lowest states are too close to rank with confidence.", "Any gap is under 0.05 eV, as the valence and conduction bands touch or nearly do. They are at most 0.01 eV apart."]}, "run_times": {"relaxation_and_ground_state": ["The learned potential PET-OMat, first guess at the structure, which DFT may not use (16 atoms): 12 s on 4 vCPUs (AMD EPYC).", "r²SCAN single point, 32 runs: from 10 s (16 atoms, 90 k-points, light settings) to 2.6 min (32 atoms, 160 k-points, spin-polarised) on 16 vCPUs (AMD EPYC), summing to 19 min.", "r²SCAN relaxation, 7 runs (spin-polarised): from 16 s (16 atoms, 60 k-points, 2 steps) to 2.1 min (32 atoms, 36 k-points, 18 steps) on 16 vCPUs (AMD EPYC), summing to 7.7 min.", "r²SCAN single point with band energies, 2 runs (32 atoms, 160 k-points, spin-polarised): 2.2 min (bands at 14 k-points) and 4.0 min (bands at 198 k-points) on 16 vCPUs (AMD EPYC).", "Together these used 8.7 vCPU-hours."]}}